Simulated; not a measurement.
{"defect": "a vacancy of C", "place": "0.2 Å into the 4H-SiC from interface 2, 4H-SiC(1-100) under SiO₂", "stack": "SiO₂ on 4H-SiC(1-100)", "series": ["the C vacancy in a stack of SiO₂ on 4H-SiC(1-100), by its depth at interface 2, 4H-SiC(1-100) under SiO₂"], "model": "The clean cell has 265 atoms and is 12.3 × 10.1 Å in the plane. It repeats 13 Å of 4H-SiC and 12 Å of amorphous SiO₂, with no vacuum. In the plane the 4H-SiC has r²SCAN's lattice constant (a = 3.078 Å). The film is one small, fully bonded network of about 2.2 g/cm³, which stands in for the glass. Interface 1 has seven Si–O, four C–Si and three C–O bonds to the film. Interface 2 has seven Si–O, five C–Si and two C–O bonds to the film. The cell is one of 48 networks that were annealed by switching bonds under a model of springs, with four H atoms on chosen sorts of site. The learned potential PET-MAD relaxed the lowest, and r²SCAN chose among eight for a low energy, a clean gap, a small field in the channel and a usual density. The cell was aged until 47 anneals and pushes with PET-MAD proposed nothing that r²SCAN put 0.01 eV lower. r²SCAN then relaxed its atoms and its period. A real interface has many local structures, and this is only one.", "method": "Plane-wave PAW DFT in our DFT code, with waves that fade out about a cutoff of 510 eV and end at 561, the one k-point (¼, ¼, ¼) and 0.01 eV of Gaussian smearing. The meta-GGA r²SCAN and the screened hybrid HSE06 each relaxed all the atoms, at a fixed lattice. The learned potential PET-MAD, which knows no charge, relaxed 82 starts near this site and proposed 28 forms. Rough neutral single points, and then the relaxed states' orbitals, suggested which charges could be stable with the Fermi level between about -1.6 and 4.7 eV on HSE06's scale below. No charge past ±4 was tried, nor past ±2 in a cell that differs from the clean one only by an O atom or an added H. r²SCAN relaxed the likeliest forms, and some that were built by rule, with the charge +4, +3, +2, +1, 0, −1, −2, −3 or −4. In each charge that it held, it also relaxed any new form among the lowest two that another learned potential found from those forms and 32 or more distortions. That search had two rounds, whose starts and forms are counted together, repeats included. The second had more and other distortions, and handed up to twice as many forms to r²SCAN. HSE06 relaxed the lowest of them and further starts, with the charge +2, +1, 0, −1 or −2. Each charge's lowest state was then solved again, in every functional, with a free spin and a search for lower electronic states. A charge counts only if it stays at the defect. Its periodic images are removed by this study's own solution of Komsa and Pasquarello's model, with a Gaussian charge and a fitted dipole between layers of calculated permittivity, lined up at the far atoms. As a check, HSE06 relaxed each state again in a cell of twice the area, without that search. A layer's band edges are calculated apart, in the same functional on a k-mesh, and lined up by the potential at its inner atoms. They are the bulk material's, and lack a thin layer's confinement, though a monolayer's are those of the lone sheet. A crystal's have r²SCAN's shift from spin–orbit coupling, which nothing else has, and a glass's lie in the tails of its bands. No energy has vibrations or temperature.", "known_errors": "Against 10 measured levels of dangling bonds at Si and SiC under SiO₂, HSE06 was 0.58 eV off on average (28% of the gap). That failed our check, as it did no better between like cases than predicting no change. On Si its +1/0 levels were on average 0.31 eV too low (28%), and its 0/−1 levels 0.13 eV too high (12%). On SiC those of a C adatom over a second-layer C, which may not be the measured centre, were 2.01 eV too high (62%). On the hollow site, which was tried afterwards, its +1/0 level was 0.43 eV too low (13%), and its 0/−1 level 0.92 eV too high (28%). Against 46 measured levels of main-group defects in bulk crystals, placed in the middle of such stacks' channels, HSE06 gave a value for 43, and was 0.13 eV off on average (7% of the gap). That missed our marks, but beat predicting no change between like cases. Against 24 measured levels of transition metals placed likewise, HSE06 was 0.18 eV off on average (13% of the gap). That passed our check. Against 9 measured levels in insulators, which are less surely assigned, HSE06 gave a value for 7, and was 0.54 eV off on average (8% of the insulator's calculated gap), mostly too low. That missed our marks, but beat predicting no change between like cases. Against 36 measured valence offsets at insulators, HSE06 was 0.73 eV off on average (36% of their size), mostly too low. That missed our marks, but beat predicting no change between like cases. HSE06's isotropic hyperfine couplings were a median of 22% from 9 measured ones. That missed our marks, but beat predicting no change between like cases. A 4×4 k-mesh moved r²SCAN's formation energies of seven defects by up to 0.03 eV (about 1%) in a stack on Si that is 12 Å wide, and a Si vacancy's by 0.18 eV (about 5%) in one of 11 Å. The search for forms had one round unless the method says two, and it can miss a lower one, above all in a glass. After one round, a harder search put some charge over 0.1 eV lower in r²SCAN in 18 of 70 random defects, by 0.55 eV on average (19% of those formation energies) and up to 1.3. After two, a third round did so in 8 of 50 others, by 0.47 eV on average (23% of those formation energies) and up to 1.0. A state with fewer than two unpaired electrons had our DFT code's light search for lower electronic states, and its standard one lowered none of 180 such states. In 139 defects, VASP's r²SCAN levels on the same structures differed by 0.02 eV on average (0.8% of the first layer's HSE06 gap).", "notes": ["In HSE06's charge +2, +1, 0, −1 and −2 a neighbouring O has moved into the vacant site and left its own, which makes another defect.", "In HSE06 these atoms have left their sites in the clean stack, by up to 2.3 Å: in charge +1, 0, −1 and −2, O252. The energies and levels of such a charge include that rearrangement.", "At a level outside the gap of 4H-SiC, one of the two charges would in time give its carrier to those bands. It stays at the defect here, since this thin cell's gap is wider or its own atoms hold it."], "conventions": "Edges, levels and orbitals count from each functional's own valence edge of 4H-SiC, where that layer comes nearest to the defect. A formation energy has the Fermi level there, and exchanges atoms with graphite. A solid element has its r²SCAN structure, a dense k-mesh, and no spin unless it's Cr, Mn, Fe, Co or Ni. Atoms keep their numbers in the clean stack. The near atoms' places count from the defect's centre, with z across the layers. Each is at its periodic image nearest that, so a bond may cross the cell's edge. An IAO charge is an atom's charge in our DFT code's intrinsic atomic orbitals. A distortion includes any shift of whole layers against each other, which so small a cell can exaggerate.", "the_site_in_the_clean_stack_in_HSE06": {"atoms": [{"atom": "C6", "bonds_angstrom": ["O 1.470", "Si 1.890", "Si 1.910", "Si 1.943"], "bond_angles_degrees": [102.4, 105.5, 106.3, 107.5, 114.9, 120.6], "iao_charge": -0.58}], "distances_between_its_neighbours_angstrom": [2.63, 2.72, 2.97, 3.05, 3.11, 3.2]}, "band_edges_eV": {"HSE06": {"4H-SiC": {"valence": 0.0, "conduction": 3.13}, "amorphous SiO₂": {"valence": -2.5, "conduction": 4.97}}, "HISS": {"4H-SiC": {"valence": 0.0, "conduction": 3.67}, "amorphous SiO₂": {"valence": -2.81, "conduction": 5.73}}, "TASK": {"4H-SiC": {"valence": 0.0, "conduction": 2.96}, "amorphous SiO₂": {"valence": -2.3, "conduction": 6.2}}, "r²SCAN": {"4H-SiC": {"valence": 0.0, "conduction": 2.6}, "amorphous SiO₂": {"valence": -2.07, "conduction": 4.29}}, "G₀W₀ from HSE06, in the bulk crystal, on HSE06's scale, with no like correction to the defect's levels": {"known_error": "G₀W₀'s edges aren't shown to be better than the hybrids'. It has no vertex terms or vibrations, its gap of Si is 1.41 eV, or 26% over the 1.12 measured at room temperature, and a start from r²SCAN made seven crystals' gaps 6 to 15% narrower.", "4H-SiC": {"valence": -0.68, "conduction": 3.01}}}, "lowest held charges as the Fermi level rises through the gap of 4H-SiC": {"HSE06": ["+2", "0"], "HISS": ["+2", "0"], "TASK": ["0"], "r²SCAN": ["0"]}, "charge_transition_levels": [{"charges": "+2/+1", "eV": {"HSE06": 0.54, "HISS": 0.72, "TASK": -0.24, "r²SCAN": -0.16}, "against 4H-SiC": {"in the gap": ["HSE06", "HISS"], "under the valence edge": ["TASK", "r²SCAN"]}, "in_HSE06": {"both_charges_can_be_the_lowest": false, "mass_weighted_distortion_angstrom_root_u": 12.9, "note": "The two charges differ in their bonds, so the distortion and any relaxation energy include that rebonding, which may have a barrier.", "from the edges of 4H-SiC, eV": {"over_valence": 0.54, "under_conduction": 2.6}, "from the edges of amorphous SiO₂, eV": {"over_valence": 3.04, "under_conduction": 4.44}, "at the fixed atoms of charge +2": {"vertical_level_eV": 3.24, "relaxation_energy_eV": 2.7}, "eV in a cell of twice the area": 0.57}}, {"charges": "+2/0", "eV": {"HSE06": 0.31, "HISS": 0.58, "TASK": -0.18, "r²SCAN": -0.16}, "against 4H-SiC": {"in the gap": ["HSE06", "HISS"], "under the valence edge": ["TASK", "r²SCAN"]}, "in_HSE06": {"both_charges_can_be_the_lowest": true, "mass_weighted_distortion_angstrom_root_u": 13.0, "note": "The two charges differ in their bonds, so the distortion and any relaxation energy include that rebonding, which may have a barrier.", "from the edges of 4H-SiC, eV": {"over_valence": 0.31, "under_conduction": 2.82}, "from the edges of amorphous SiO₂, eV": {"over_valence": 2.81, "under_conduction": 4.66}, "eV in a cell of twice the area": 0.33}}, {"charges": "+1/0", "eV": {"HSE06": 0.09, "HISS": 0.45, "TASK": -0.12, "r²SCAN": -0.17}, "against 4H-SiC": {"in the gap": ["HSE06", "HISS"], "under the valence edge": ["TASK", "r²SCAN"]}, "in_HSE06": {"both_charges_can_be_the_lowest": false, "mass_weighted_distortion_angstrom_root_u": 4.1, "note": "The two charges differ in their bonds, so the distortion and any relaxation energy include that rebonding, which may have a barrier.", "from the edges of 4H-SiC, eV": {"over_valence": 0.09, "under_conduction": 3.05}, "from the edges of amorphous SiO₂, eV": {"over_valence": 2.59, "under_conduction": 4.89}, "at the fixed atoms of charge +1": {"vertical_level_eV": 1.27, "relaxation_energy_eV": 1.19}, "eV in a cell of twice the area": 0.09}}, {"charges": "0/−1", "eV": {"HSE06": 4.06, "HISS": 4.52, "TASK": 3.95, "r²SCAN": 3.53}, "against 4H-SiC": {"over the conduction edge": ["HSE06", "HISS", "TASK", "r²SCAN"]}, "in_HSE06": {"both_charges_can_be_the_lowest": false, "mass_weighted_distortion_angstrom_root_u": 5.6, "note": "The two charges differ in their bonds, so the distortion and any relaxation energy include that rebonding, which may have a barrier.", "from the edges of 4H-SiC, eV": {"over_valence": 4.06, "under_conduction": -0.92}, "from the edges of amorphous SiO₂, eV": {"over_valence": 6.56, "under_conduction": 0.92}, "at the fixed atoms of charge −1": {"vertical_level_eV": 2.74, "relaxation_energy_eV": 1.32}, "eV in a cell of twice the area": 4.04}}, {"charges": "0/−2", "eV": {"HSE06": 3.84, "HISS": 4.3, "TASK": 3.6, "r²SCAN": 3.36}, "against 4H-SiC": {"over the conduction edge": ["HSE06", "HISS", "TASK", "r²SCAN"]}, "in_HSE06": {"both_charges_can_be_the_lowest": true, "mass_weighted_distortion_angstrom_root_u": 6.6, "note": "The two charges differ in their bonds, so the distortion and any relaxation energy include that rebonding, which may have a barrier.", "from the edges of 4H-SiC, eV": {"over_valence": 3.84, "under_conduction": -0.71}, "from the edges of amorphous SiO₂, eV": {"over_valence": 6.34, "under_conduction": 1.13}, "eV in a cell of twice the area": 3.83}}, {"charges": "−1/−2", "eV": {"HSE06": 3.63, "HISS": 4.08, "TASK": 3.24, "r²SCAN": 3.19}, "against 4H-SiC": {"over the conduction edge": ["HSE06", "HISS", "TASK", "r²SCAN"]}, "in_HSE06": {"both_charges_can_be_the_lowest": false, "mass_weighted_distortion_angstrom_root_u": 1.8, "from the edges of 4H-SiC, eV": {"over_valence": 3.63, "under_conduction": -0.49}, "from the edges of amorphous SiO₂, eV": {"over_valence": 6.12, "under_conduction": 1.35}, "at the fixed atoms of charge −2": {"vertical_level_eV": 2.87, "relaxation_energy_eV": 0.75}, "eV in a cell of twice the area": 3.61}}], "U = E(q+1) + E(q−1) − 2E(q), in eV, by q": {"+1": {"HSE06": -0.45, "HISS": -0.27, "TASK": 0.12, "r²SCAN": -0.01}, "0": {"HSE06": 3.97, "HISS": 4.07, "TASK": 4.08, "r²SCAN": 3.7}, "−1": {"HSE06": -0.43, "HISS": -0.44, "TASK": -0.72, "r²SCAN": -0.34}}, "charge_states": [{"charge": "+2", "formation_energy_eV": {"HSE06": -2.93, "HISS": -3.46, "r²SCAN": -2.11}, "in_HSE06": {"net_spin_moment_mu_B": 0, "atoms": [{"atom": "O234", "bonds_angstrom": {"Si23": 1.822, "Si4": 1.824, "Si18": 1.841}, "bond_angles_degrees": [115.1, 116.5, 117.7], "iao_charge": -0.79, "iao_charge_in_the_clean_stack": -0.66}, {"atom": "Si23", "bonds_angstrom": {"O234": 1.822, "C40": 1.833, "C24": 1.863, "C8": 1.872}, "bond_angles_degrees": [102.5, 106.5, 109.8, 111.8, 112.5, 113.2], "iao_charge": 1.22, "iao_charge_in_the_clean_stack": 1.04}, {"atom": "Si4", "bonds_angstrom": {"O213": 1.615, "O234": 1.824, "C22": 1.86, "C16": 1.866}, "bond_angles_degrees": [104.3, 104.5, 106.3, 109.6, 112.7, 118.3], "iao_charge": 1.45, "iao_charge_in_the_clean_stack": 1.28}, {"atom": "Si18", "bonds_angstrom": {"O234": 1.841, "C39": 1.843, "C20": 1.858, "C5": 1.879}, "bond_angles_degrees": [99.9, 109.5, 110.7, 110.8, 111.3, 114.3], "iao_charge": 1.22, "iao_charge_in_the_clean_stack": 1.03}, {"atom": "Si168", "bonds_angstrom": {"O262": 1.573, "O252": 1.582, "O241": 1.617, "O214": 1.897}, "bond_angles_degrees": [97.3, 99.2, 102.6, 108.7, 120.8, 124.4], "iao_charge": 1.79, "iao_charge_in_the_clean_stack": 1.77}], "distances_across_the_defect_angstrom": {"O234–Si23": 1.82, "O234–Si4": 1.82, "O234–Si18": 1.84, "Si23–Si18": 3.09, "Si23–Si4": 3.1, "Si4–Si18": 3.14}, "new_bonds_angstrom": {"Si4–O234": 1.82, "Si18–O234": 1.84, "Si23–O234": 1.82, "Si168–O214": 1.9}, "broken_bonds_angstrom": {"Si168–O234": 4.37}, "largest_move_of_a_host_atom_angstrom": {"within 5 Å": 1.84, "beyond": 0.53}, "localised_orbitals": [{"eV": 3.01, "spin": "both", "filling": 0.0, "share_on_the_near_atoms": 0.39, "largest_shares": {"Si18": 0.07, "Si23": 0.07, "O234": 0.05, "Si17": 0.03}}], "included_correction_for_periodic_images_eV": 0.52, "near_atoms_angstrom": {"O234": [-0.13, -0.06, 0.37], "Si4": [-0.1, -1.85, 0.03], "Si23": [1.39, 0.67, 1.06], "Si18": [-1.7, 0.67, 1.0], "O213": [0.08, -1.96, -1.57], "C8": [2.89, -0.06, 0.2], "C22": [1.37, -2.53, 0.96], "C24": [1.36, 2.53, 0.98], "C40": [1.4, 0.02, 2.77], "C16": [-1.67, -2.49, 0.8], "C20": [-1.63, 2.52, 0.98], "C5": [-3.16, 0.08, -0.02], "O252": [2.95, 0.38, -1.14], "C39": [-1.68, 0.02, 2.73], "O258": [-2.09, 0.51, -2.7], "Si168": [3.05, -0.17, -2.62], "O241": [2.16, -1.43, -3.1], "O262": [2.63, 1.09, -3.48], "O214": [4.93, -0.05, -2.8]}}, "change of HSE06's formation energy in a cell of twice the area, eV": 0.03, "higher_forms_without_the_electronic_search": {"r²SCAN": [{"eV_higher": 0.42, "net_spin_moment_mu_B": 0, "new_bonds_angstrom": {"Si4–O234": 1.84, "C8–C40": 1.74, "Si18–O234": 1.78, "Si23–O234": 1.78, "Si23–O252": 1.64, "H164–Si168": 1.66}, "broken_bonds_angstrom": {"C8–O252": 2.81, "Si23–C40": 2.56, "Si168–O234": 3.69}}, {"eV_higher": 1.83, "net_spin_moment_mu_B": 0, "new_bonds_angstrom": {"Si4–O234": 1.88, "Si23–O234": 1.96}}]}}, {"charge": "+1", "formation_energy_eV": {"HSE06": -2.4, "HISS": -2.74, "r²SCAN": -2.28}, "in_HSE06": {"net_spin_moment_mu_B": 1, "atoms": [{"atom": "O234", "bonds_angstrom": {"Si23": 1.787, "Si18": 1.805, "Si4": 1.814}, "bond_angles_degrees": [118.1, 120.0, 121.8], "iao_charge": -0.8, "iao_charge_in_the_clean_stack": -0.66}, {"atom": "Si23", "bonds_angstrom": {"O252": 1.657, "O234": 1.787, "C24": 1.877, "C8": 1.884}, "bond_angles_degrees": [90.7, 91.4, 111.9, 116.1, 119.1, 119.1], "iao_charge": 1.37, "iao_charge_in_the_clean_stack": 1.04}, {"atom": "Si4", "bonds_angstrom": {"O213": 1.61, "O234": 1.814, "C16": 1.838, "C22": 1.858}, "bond_angles_degrees": [102.9, 102.9, 109.5, 110.7, 112.9, 116.6], "iao_charge": 1.44, "iao_charge_in_the_clean_stack": 1.28}, {"atom": "Si18", "bonds_angstrom": {"O234": 1.805, "C39": 1.84, "C5": 1.859, "C20": 1.87}, "bond_angles_degrees": [97.8, 109.1, 110.0, 112.4, 112.6, 114.6], "iao_charge": 1.22, "iao_charge_in_the_clean_stack": 1.03}, {"atom": "C40", "bonds_angstrom": {"Si55": 1.851, "Si50": 1.852, "Si38": 1.858}, "bond_angles_degrees": [114.1, 114.3, 114.9], "iao_charge": -0.85, "iao_charge_in_the_clean_stack": -1.07}, {"atom": "C8", "bonds_angstrom": {"Si23": 1.884, "Si7": 1.888, "Si11": 1.956, "Si168": 1.964}, "bond_angles_degrees": [81.0, 101.0, 107.2, 113.2, 118.6, 135.1], "iao_charge": -1.09, "iao_charge_in_the_clean_stack": -0.58}, {"atom": "O252", "bonds_angstrom": {"Si168": 1.64, "Si23": 1.657}, "bond_angles_degrees": [98.6], "iao_charge": -0.92, "iao_charge_in_the_clean_stack": -0.66}, {"atom": "Si168", "bonds_angstrom": {"O262": 1.573, "O241": 1.635, "O252": 1.64, "C8": 1.964}, "bond_angles_degrees": [89.1, 107.6, 109.2, 110.2, 118.2, 119.9], "iao_charge": 1.66, "iao_charge_in_the_clean_stack": 1.77}], "distances_across_the_defect_angstrom": {"O234–Si23": 1.79, "O234–Si18": 1.81, "O234–Si4": 1.81, "Si23–Si4": 3.09, "Si4–Si18": 3.13, "Si23–Si18": 3.14}, "new_bonds_angstrom": {"Si4–O234": 1.81, "C8–Si168": 1.96, "Si18–O234": 1.81, "Si23–O234": 1.79, "Si23–O252": 1.66}, "broken_bonds_angstrom": {"C8–O252": 2.54, "Si23–C40": 2.9, "Si168–O234": 3.5}, "largest_move_of_a_host_atom_angstrom": {"within 5 Å": 2.11, "beyond": 0.45}, "hirshfeld_spins": {"C40": 0.54}, "hyperfine_couplings_MHz": [{"atom": "C40", "isotope": "C-13", "isotropic": 79.4, "principal_values": [19.6, 19.6, 198.9]}, {"atom": "Si50", "isotope": "Si-29", "isotropic": 31.5, "principal_values": [30.6, 31.0, 33.0]}, {"atom": "Si38", "isotope": "Si-29", "isotropic": 30.0, "principal_values": [27.7, 30.1, 32.3]}, {"atom": "Si55", "isotope": "Si-29", "isotropic": 29.8, "principal_values": [28.9, 29.2, 31.2]}], "localised_orbitals": [{"eV": 1.2, "spin": "down", "filling": 0.0, "share_on_the_near_atoms": 0.66, "largest_shares": {"C40": 0.5}}], "included_correction_for_periodic_images_eV": 0.13, "near_atoms_angstrom": {"O234": [-0.19, -0.11, 0.47], "Si23": [1.29, 0.83, 0.16], "Si4": [-0.18, -1.88, 0.09], "O252": [0.96, 0.86, -1.47], "Si18": [-1.72, 0.68, 1.03], "O213": [-0.24, -2.09, -1.5], "C8": [2.91, -0.08, -0.15], "C22": [1.36, -2.48, 0.95], "C24": [1.35, 2.56, 0.89], "Si168": [2.28, 0.06, -2.01], "C16": [-1.72, -2.48, 0.89], "C5": [-3.15, 0.11, 0.0], "C20": [-1.62, 2.55, 0.96], "C40": [1.39, -0.03, 2.92], "C39": [-1.71, 0.04, 2.76], "O258": [-2.07, 0.49, -2.67], "Si7": [2.94, -1.96, 0.07], "O241": [1.84, -1.31, -2.78], "Si38": [1.38, -1.88, 2.75], "Si50": [-0.17, 0.68, 3.65], "O262": [3.03, 1.0, -3.02], "Si11": [4.42, 0.65, 0.86], "Si55": [2.96, 0.67, 3.62]}}, "change of HSE06's formation energy in a cell of twice the area, eV": 0.07, "higher_forms_without_the_electronic_search": {"r²SCAN": [{"eV_higher": 1.19, "net_spin_moment_mu_B": 1, "new_bonds_angstrom": {"Si4–O234": 1.84, "Si18–O234": 1.83, "Si23–O234": 1.84}, "broken_bonds_angstrom": {"Si168–O234": 3.46}}, {"eV_higher": 1.26, "net_spin_moment_mu_B": 1, "new_bonds_angstrom": {"Si4–O234": 1.84, "Si18–O234": 1.83, "Si23–O234": 1.83}, "broken_bonds_angstrom": {"Si168–O234": 4.17}}, {"eV_higher": 2.32, "net_spin_moment_mu_B": 1, "new_bonds_angstrom": {"Si4–O234": 1.75}}, {"eV_higher": 2.59, "net_spin_moment_mu_B": 1, "new_bonds_angstrom": {"Si4–O234": 1.7, "Si23–O234": 1.7, "Si168–O214": 1.92}, "broken_bonds_angstrom": {"Si168–O234": 4.12}}]}}, {"charge": "0", "formation_energy_eV": {"HSE06": -2.31, "HISS": -2.29, "r²SCAN": -2.44}, "in_HSE06": {"net_spin_moment_mu_B": 0, "atoms": [{"atom": "O234", "bonds_angstrom": {"Si18": 1.741, "Si4": 1.742, "Si23": 1.912}, "bond_angles_degrees": [116.2, 117.2, 125.8], "iao_charge": -0.81, "iao_charge_in_the_clean_stack": -0.66}, {"atom": "Si23", "bonds_angstrom": {"O252": 1.792, "C24": 1.905, "O234": 1.912, "C8": 1.929, "C40": 2.085}, "iao_charge": 1.27, "iao_charge_in_the_clean_stack": 1.04}, {"atom": "Si4", "bonds_angstrom": {"O213": 1.618, "O234": 1.742, "C16": 1.839, "C22": 1.871}, "bond_angles_degrees": [100.9, 104.5, 108.4, 111.4, 113.1, 117.3], "iao_charge": 1.45, "iao_charge_in_the_clean_stack": 1.28}, {"atom": "Si18", "bonds_angstrom": {"O234": 1.741, "C39": 1.843, "C5": 1.858, "C20": 1.883}, "bond_angles_degrees": [97.5, 108.6, 109.1, 111.1, 114.7, 115.7], "iao_charge": 1.24, "iao_charge_in_the_clean_stack": 1.03}, {"atom": "C8", "bonds_angstrom": {"Si7": 1.868, "Si11": 1.899, "Si168": 1.911, "Si23": 1.929}, "bond_angles_degrees": [86.6, 101.2, 107.0, 110.9, 113.0, 135.6], "iao_charge": -1.11, "iao_charge_in_the_clean_stack": -0.58}, {"atom": "O252", "bonds_angstrom": {"Si168": 1.613, "Si23": 1.792}, "bond_angles_degrees": [101.2], "iao_charge": -0.95, "iao_charge_in_the_clean_stack": -0.66}, {"atom": "Si168", "bonds_angstrom": {"O262": 1.59, "O252": 1.613, "O241": 1.658, "C8": 1.911}, "bond_angles_degrees": [88.6, 103.7, 111.7, 113.0, 117.0, 122.5], "iao_charge": 1.64, "iao_charge_in_the_clean_stack": 1.77}], "distances_across_the_defect_angstrom": {"O234–Si18": 1.74, "O234–Si4": 1.74, "O234–Si23": 1.91, "Si4–Si18": 3.1, "Si23–Si4": 3.1, "Si23–Si18": 3.12}, "new_bonds_angstrom": {"Si4–O234": 1.74, "C8–Si168": 1.91, "Si18–O234": 1.74, "Si23–O234": 1.91, "Si23–O252": 1.79}, "broken_bonds_angstrom": {"C8–O252": 2.47, "Si168–O234": 3.42}, "largest_move_of_a_host_atom_angstrom": {"within 5 Å": 2.09, "beyond": 0.47}, "included_correction_for_periodic_images_eV": 0.0, "near_atoms_angstrom": {"O234": [-0.29, -0.22, 0.48], "Si23": [1.38, 0.7, 0.61], "O252": [0.99, 0.9, -1.12], "Si4": [-0.21, -1.91, 0.08], "Si18": [-1.71, 0.64, 1.03], "O213": [-0.36, -2.14, -1.51], "Si168": [2.22, 0.12, -1.81], "C40": [1.39, 0.06, 2.6], "C8": [2.98, -0.12, -0.08], "C22": [1.35, -2.51, 0.9], "C24": [1.38, 2.58, 0.95], "C20": [-1.6, 2.51, 0.98], "C5": [-3.16, 0.08, 0.01], "C16": [-1.74, -2.53, 0.89], "C39": [-1.71, 0.02, 2.76], "O241": [1.75, -1.25, -2.62], "O258": [-2.07, 0.47, -2.66], "Si7": [2.97, -1.98, 0.07], "O262": [2.92, 1.0, -2.94], "Si11": [4.44, 0.63, 0.88]}}, "change of HSE06's formation energy in a cell of twice the area, eV": 0.08, "higher_forms_without_the_electronic_search": {"r²SCAN": [{"eV_higher": 0.19, "net_spin_moment_mu_B": 0, "new_bonds_angstrom": {"Si4–O234": 1.81, "C8–Si168": 1.92, "Si18–O234": 1.81, "Si23–O234": 1.84, "Si193–O252": 1.84}, "broken_bonds_angstrom": {"C8–O252": 2.67, "Si168–O234": 3.28}}, {"eV_higher": 2.94, "net_spin_moment_mu_B": 0, "new_bonds_angstrom": {"Si4–O234": 1.72}}, {"eV_higher": 3.09, "net_spin_moment_mu_B": 0, "new_bonds_angstrom": {"Si4–O234": 1.79, "Si18–O234": 1.76, "Si23–O234": 1.89}, "broken_bonds_angstrom": {"Si168–O234": 3.25}}, {"eV_higher": 3.25, "net_spin_moment_mu_B": 0, "new_bonds_angstrom": {"Si4–O234": 2.11, "Si18–O234": 1.72, "Si23–O234": 1.74}, "broken_bonds_angstrom": {"Si168–O234": 3.17}}, {"eV_higher": 3.31, "net_spin_moment_mu_B": 0, "new_bonds_angstrom": {"Si23–O234": 1.76}}]}}, {"charge": "−1", "formation_energy_eV": {"HSE06": 1.75, "HISS": 2.23, "r²SCAN": 1.09}, "in_HSE06": {"net_spin_moment_mu_B": 1, "atoms": [{"atom": "O234", "bonds_angstrom": {"Si4": 1.703, "Si18": 1.711}, "bond_angles_degrees": [124.9], "iao_charge": -0.86, "iao_charge_in_the_clean_stack": -0.66}, {"atom": "Si23", "bonds_angstrom": {"C24": 1.837, "C40": 1.85, "C8": 1.875}, "bond_angles_degrees": [116.4, 119.1, 120.0], "iao_charge": 0.94, "iao_charge_in_the_clean_stack": 1.04}, {"atom": "Si4", "bonds_angstrom": {"O213": 1.63, "O234": 1.703, "C16": 1.851, "C22": 1.887}, "bond_angles_degrees": [103.6, 105.6, 108.9, 110.4, 111.4, 116.1], "iao_charge": 1.45, "iao_charge_in_the_clean_stack": 1.28}, {"atom": "Si18", "bonds_angstrom": {"O234": 1.711, "C5": 1.87, "C39": 1.871, "C20": 1.892}, "bond_angles_degrees": [102.1, 107.7, 107.8, 109.4, 112.3, 117.6], "iao_charge": 1.25, "iao_charge_in_the_clean_stack": 1.03}, {"atom": "C8", "bonds_angstrom": {"Si23": 1.875, "Si7": 1.886, "Si168": 1.909, "Si11": 1.943}, "bond_angles_degrees": [90.2, 103.4, 105.7, 109.6, 114.2, 132.5], "iao_charge": -1.1, "iao_charge_in_the_clean_stack": -0.58}, {"atom": "O252", "bonds_angstrom": {"Si168": 1.589, "Si193": 1.787}, "bond_angles_degrees": [129.8], "iao_charge": -0.95, "iao_charge_in_the_clean_stack": -0.66}, {"atom": "Si168", "bonds_angstrom": {"O252": 1.589, "O262": 1.6, "O241": 1.66, "C8": 1.909}, "bond_angles_degrees": [101.9, 103.6, 106.8, 109.7, 116.3, 119.2], "iao_charge": 1.65, "iao_charge_in_the_clean_stack": 1.77}], "distances_across_the_defect_angstrom": {"O234–Si4": 1.7, "O234–Si18": 1.71, "O234–Si23": 2.35, "Si4–Si18": 3.03, "Si23–Si18": 3.37, "Si23–Si4": 3.42}, "new_bonds_angstrom": {"Si4–O234": 1.7, "C8–Si168": 1.91, "Si18–O234": 1.71, "Si193–O252": 1.79}, "broken_bonds_angstrom": {"C8–O252": 2.76, "Si168–O234": 3.3}, "largest_move_of_a_host_atom_angstrom": {"within 5 Å": 2.25, "beyond": 0.53}, "hirshfeld_spins": {"Si23": 0.25, "Si11": 0.09, "Si55": 0.07, "Si30": 0.06}, "hyperfine_couplings_MHz": [{"atom": "Si23", "isotope": "Si-29", "isotropic": -76.9, "principal_values": [-166.1, -32.5, -32.1]}, {"atom": "O234", "isotope": "O-17", "isotropic": -47.2, "principal_values": [-52.5, -44.7, -44.5]}, {"atom": "Si30", "isotope": "Si-29", "isotropic": -25.4, "principal_values": [-28.6, -24.0, -23.7]}, {"atom": "C8", "isotope": "C-13", "isotropic": 20.8, "principal_values": [17.5, 18.2, 26.6]}], "localised_orbitals": [{"eV": 2.99, "spin": "up", "filling": 1.0, "share_on_the_near_atoms": 0.45, "largest_shares": {"Si23": 0.24, "Si11": 0.07, "Si55": 0.06, "Si30": 0.05}}], "included_correction_for_periodic_images_eV": 0.11, "near_atoms_angstrom": {"O234": [-0.33, -0.19, 0.32], "Si4": [-0.25, -1.87, 0.06], "Si18": [-1.68, 0.63, 0.97], "Si23": [1.69, 0.75, 1.1], "O252": [1.07, 1.45, -1.5], "O213": [-0.45, -2.21, -1.52], "Si168": [2.15, 0.32, -1.81], "C8": [2.89, -0.07, -0.09], "C22": [1.33, -2.54, 0.86], "C24": [1.36, 2.55, 0.96], "C40": [1.38, -0.02, 2.75], "O241": [1.57, -1.08, -2.5], "C20": [-1.63, 2.53, 0.96], "C5": [-3.19, 0.09, 0.01], "C16": [-1.76, -2.52, 0.91], "C39": [-1.7, 0.02, 2.74], "O258": [-2.07, 0.54, -2.65], "Si193": [1.3, 3.1, -0.87], "Si7": [2.92, -1.95, 0.03], "O262": [3.1, 0.88, -2.96], "Si11": [4.38, 0.67, 0.9]}}, "change of HSE06's formation energy in a cell of twice the area, eV": 0.06, "higher_forms_without_the_electronic_search": {"r²SCAN": [{"eV_higher": 0.17, "net_spin_moment_mu_B": 1, "new_bonds_angstrom": {"C8–Si168": 1.92, "Si18–O234": 1.67, "Si23–O234": 1.68, "Si193–O252": 1.79}, "broken_bonds_angstrom": {"C8–O252": 2.74, "Si168–O234": 3.25}}, {"eV_higher": 2.3, "net_spin_moment_mu_B": 1, "new_bonds_angstrom": {"Si23–O234": 1.81}}, {"eV_higher": 2.5, "net_spin_moment_mu_B": 1, "new_bonds_angstrom": {"Si4–O234": 1.8}}]}}, {"charge": "−2", "formation_energy_eV": {"HSE06": 5.38, "HISS": 6.31, "r²SCAN": 4.28}, "in_HSE06": {"net_spin_moment_mu_B": 0, "atoms": [{"atom": "O234", "bonds_angstrom": {"Si4": 1.67, "Si18": 1.676}, "bond_angles_degrees": [127.9], "iao_charge": -0.89, "iao_charge_in_the_clean_stack": -0.66}, {"atom": "Si23", "bonds_angstrom": {"C24": 1.848, "C40": 1.864, "C8": 1.89}, "bond_angles_degrees": [118.3, 120.8, 120.8], "iao_charge": 0.71, "iao_charge_in_the_clean_stack": 1.04}, {"atom": "Si4", "bonds_angstrom": {"O213": 1.638, "O234": 1.67, "C16": 1.854, "C22": 1.893}, "bond_angles_degrees": [102.8, 105.3, 109.6, 111.0, 111.9, 115.2], "iao_charge": 1.45, "iao_charge_in_the_clean_stack": 1.28}, {"atom": "Si18", "bonds_angstrom": {"O234": 1.676, "C5": 1.872, "C39": 1.878, "C20": 1.897}, "bond_angles_degrees": [104.0, 105.6, 107.6, 108.6, 111.9, 119.2], "iao_charge": 1.26, "iao_charge_in_the_clean_stack": 1.03}, {"atom": "C8", "bonds_angstrom": {"Si7": 1.868, "Si168": 1.878, "Si23": 1.89, "Si11": 1.963}, "bond_angles_degrees": [78.4, 106.9, 108.3, 110.3, 115.6, 134.1], "iao_charge": -1.12, "iao_charge_in_the_clean_stack": -0.58}, {"atom": "O252", "bonds_angstrom": {"Si168": 1.589, "Si193": 1.776}, "bond_angles_degrees": [129.8], "iao_charge": -0.95, "iao_charge_in_the_clean_stack": -0.66}, {"atom": "Si168", "bonds_angstrom": {"O252": 1.589, "O262": 1.611, "O241": 1.67, "C8": 1.878}, "bond_angles_degrees": [100.2, 105.3, 106.7, 110.3, 116.2, 118.4], "iao_charge": 1.64, "iao_charge_in_the_clean_stack": 1.77}], "distances_across_the_defect_angstrom": {"O234–Si4": 1.67, "O234–Si18": 1.68, "O234–Si23": 2.71, "Si4–Si18": 3.01, "Si23–Si18": 3.59, "Si23–Si4": 3.65}, "new_bonds_angstrom": {"Si4–O234": 1.67, "C8–Si168": 1.88, "Si18–O234": 1.68, "Si193–O252": 1.78}, "broken_bonds_angstrom": {"C8–O252": 2.79, "Si168–O234": 3.31}, "largest_move_of_a_host_atom_angstrom": {"within 5 Å": 2.28, "beyond": 0.52}, "localised_orbitals": [{"eV": 3.1, "spin": "both", "filling": 1.0, "share_on_the_near_atoms": 0.42, "largest_shares": {"Si23": 0.23, "Si11": 0.08, "Si55": 0.07, "C8": 0.05}}], "included_correction_for_periodic_images_eV": 0.41, "near_atoms_angstrom": {"O234": [-0.41, -0.22, 0.26], "Si4": [-0.26, -1.87, 0.06], "Si18": [-1.68, 0.62, 0.95], "O252": [1.07, 1.48, -1.55], "Si23": [1.9, 0.83, 1.21], "O213": [-0.45, -2.26, -1.52], "Si168": [2.13, 0.32, -1.8], "C8": [2.88, -0.09, -0.12], "C22": [1.32, -2.54, 0.86], "C24": [1.35, 2.57, 0.95], "C40": [1.36, -0.05, 2.76], "O241": [1.54, -1.07, -2.52], "C20": [-1.64, 2.52, 0.96], "C5": [-3.21, 0.09, 0.02], "C16": [-1.77, -2.53, 0.91], "C39": [-1.7, 0.02, 2.73], "O258": [-2.1, 0.53, -2.65], "Si193": [1.3, 3.1, -0.87], "Si7": [2.91, -1.95, 0.03], "O262": [3.09, 0.86, -2.96], "Si11": [4.32, 0.71, 0.95]}}, "change of HSE06's formation energy in a cell of twice the area, eV": 0.05, "higher_forms_without_the_electronic_search": {"r²SCAN": [{"eV_higher": 0.25, "net_spin_moment_mu_B": 0, "new_bonds_angstrom": {"Si4–Si14": 2.37, "C8–Si168": 1.92, "Si18–O234": 1.65, "Si23–O234": 1.67, "Si193–O252": 1.8}, "broken_bonds_angstrom": {"C8–O252": 2.76, "Si168–O234": 3.25}}, {"eV_higher": 2.19, "net_spin_moment_mu_B": 0, "new_bonds_angstrom": {"Si4–Si23": 2.53, "Si18–Si23": 2.5, "Si23–O234": 1.81}}, {"eV_higher": 2.6, "net_spin_moment_mu_B": 0, "new_bonds_angstrom": {"Si4–Si18": 2.54, "Si4–O234": 1.89, "Si18–Si23": 2.54}}]}}], "to_add_to_HSE06's_formation_energies_eV": {"with C from 4H-SiC that is in equilibrium with the element Si": -0.55}, "charges_tried_and_not_held": {"r²SCAN": {"+4": "a hole lay in the stack's own filled states, wholly or in part", "+3": "a hole lay in the stack's own filled states, wholly or in part", "−3": "an electron lay in the stack's own empty states, wholly or in part", "−4": "an electron lay in the stack's own empty states, wholly or in part"}}, "agreement_of_the_functionals": {"formation_energies_of_one_sign": "5 of 5"}, "run_times": ["r²SCAN relaxation in our DFT code, 64 runs (264 to 265 atoms): 40 to 425 s each on 16 vCPUs (AMD EPYC, Intel Xeon).", "search of the defect's forms with the learned potential PET-MAD, 2 runs (264 atoms): 416 to 512 s each on 16 vCPUs (Intel Xeon).", "r²SCAN single point with a search for lower states in our DFT code, 10 runs (264 to 265 atoms): 93 to 252 s each on 16 vCPUs (AMD EPYC).", "r²SCAN rough single points on the proposed forms in our DFT code, 4 runs (264 atoms): 41 to 91 s each on 16 vCPUs (AMD EPYC).", "relaxations with a learned potential, and not DFT, 10 runs (264 atoms): 6 to 19 s each on one shared H100.", "HSE06 relaxation in our DFT code (265 atoms): 244 s on 16 vCPUs (AMD EPYC).", "HSE06 single point with a search for lower states in our DFT code (265 atoms): 29 s on one H200.", "HSE06 relaxation in our DFT code, 11 runs (264 to 530 atoms): 13 to 61 s each on one H100.", "HSE06 single point with a search for lower states in our DFT code, 9 runs (264 atoms): 28 to 32 s each on one H100.", "HISS single point with a search for lower states in our DFT code, 6 runs (264 to 265 atoms): 43 to 60 s each on one H100.", "TASK single point with a search for lower states in our DFT code, 5 runs (264 atoms): 11 to 13 s each on one H100.", "TASK single point with a search for lower states in our DFT code (265 atoms): 78 s on 16 vCPUs (AMD EPYC).", "r²SCAN relaxation in our DFT code (265 atoms): 11 s on one H100."]}